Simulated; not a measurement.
{"formula": "Ba3Cr2O8", "space_group": "R-3m", "property": "the electronic and static permittivities, Born charges and optical vibrations at Γ", "method": {"name": "the dielectric response, starting from the crystal as relaxed in HSEsol", "program": "our DFT code", "as_run": ["Our DFT code calculated the response to a field and the vibrations at Γ by perturbation theory in HSEsol, for the relaxed crystal, in its magnetic order and averaged over that order's domains. The force constants come from a coarser k-mesh than usual, on which soft polar vibrations come out too soft."], "in_general": "Perturbation theory gives the electronic permittivity and, except in most magnets, the Born charges. Where it can't take the ground state's functional, another stands in. Harmonic vibrations give the ions' part. Against measurements, r²SCAN's electronic permittivity was typically 5% off (HSE06's 2%), at worst 31% high or 66% low, and the top frequency 3%. Across 120 crystals, r²SCAN's static permittivity was typically 4% off below 20, and 21% above. Our DFT code gives the electrons' response and force constants. A repeat uses VASP. Our own scripts take slopes where runs give only forces or Berry phases, impose symmetry and sum rules, find the modes, and apply Gonze and Lee's formulas."}, "notes": ["Our DFT code calculated the response to a field and the vibrations at Γ by perturbation theory in HSEsol, for the relaxed crystal, in its magnetic order and averaged over that order's domains. The force constants come from a coarser k-mesh than usual, on which soft polar vibrations come out too soft."], "caution": "Some of these results are doubtful; see the notes after them.", "values": {"electronic_permittivity": null, "static_permittivity": null, "refractive_index": null, "birefringence": null, "lowest_optical_vibration_at_Γ_in_cm⁻¹": null, "highest_vibration_at_Γ_without_the_longitudinal_shift_in_cm⁻¹": null, "highest_vibration_at_Γ_with_the_longitudinal_shift_in_cm⁻¹": null}, "structure": {"cell": {"a": 5.68, "c": 21.1}, "sites": [["Ba", "3a", 0, 0, 0], ["Ba", "6c", 0, 0, 0.2057], ["Cr", "6c", 0, 0, 0.4069], ["O", "6c", 0, 0, 0.3284], ["O", "18h", 0.1606, 0.8394, 0.5658]], "relaxed_in": "HSEsol", "starting_structure": "a measured one from the Crystallography Open Database"}, "notes_on_the_results": {"notes": ["This tool's values are printed only as calculated, and are too unsure to count as results. It has a soft vibration that may be polar, which may need a finer k-mesh than is used for a cell of this size.", "Electronic permittivity ε∞, with the ions held: 3.79 in the plane of a and b and 3.82 along c, with a mean of 3.80. Well below the gap and above the vibrations, the mean gives a refractive index of 1.950, and the birefringence is 0.009, with the higher index for a field along c.", "Born charges in e, as means over directions: Ba1 +2.75 (principal values +2.42, +2.92 and +2.92), Ba2 +3.08 (principal values +2.86, +2.86 and +3.52), Cr +3.67, O1 −1.93 (principal values −3.61, −1.09 and −1.09), O2 −2.07 (principal values −3.42, −1.40 and −1.38).", "The static permittivity is too unsure to count as a result. A polar vibration, at 14 cm⁻¹, is too near zero to tell whether the crystal would distort, since for such a vibration a real frequency under 60 cm⁻¹ can't be told from an imaginary one. As calculated, the static permittivity would be 166 in the plane of a and b and 11.2 along c, with a mean of 114. The polar vibrations' mean frequency, weighted by what each adds and taken over inverse squares, is only roughly 14 cm⁻¹.", "Optical vibrations at Γ, without the longitudinal shift, run from 14 to 902 cm⁻¹, and number 36. The lowest one's kinetic energy is 59% Ba and 39% O, and the highest one's 96% O. With the field that a long polar wave brings, the highest frequency in any direction is 957 cm⁻¹, and that vibration's kinetic energy is 76% O and 24% Cr."], "on_the_method": {"caveats": ["This tool's values are printed only as calculated, and are too unsure to count as results. It has a soft vibration that may be polar, which may need a finer k-mesh than is used for a cell of this size.", "The static permittivity is too unsure to count as a result. A polar vibration, at 14 cm⁻¹, is too near zero to tell whether the crystal would distort, since for such a vibration a real frequency under 60 cm⁻¹ can't be told from an imaginary one."]}}, "run_times": {"this_calculation": ["Our DFT code, HSEsol DFPT Γ-point phonons with their ground state (26 atoms, 9 k-points, spin-polarised): 2.1 h on 32 vCPUs (Intel Xeon).", "Our DFT code, HSEsol single point (26 atoms, 24 k-points, spin-polarised): 6.6 min on 16 vCPUs (AMD EPYC).", "Our DFT code, HSEsol DFPT permittivity and Born charges with their ground state (26 atoms, 24 k-points, spin-polarised): 40 min on 32 vCPUs (AMD EPYC).", "Together these used 92 vCPU-hours."]}}